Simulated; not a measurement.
{"formula": "AuAlCr4S8", "space_group": "F-43m", "property": "piezoelectric response", "method": {"name": "r²SCAN, from the Berry phases and stresses of strained cells, the Born charges and the vibrations at Γ, at 0 K, with those charges from Berry phases, and with the electronic permittivity in HSE06, in its magnetic order and averaged over that order's domains", "program": "dft", "known_error": "In our tests of r²SCAN on three crystals like wurtzite, d₃₃ was 2 to 20% from the measured one, and a soft crystal's coefficients, or those whose electrons' and atoms' parts largely cancel, can be much further off; none of those tests was on a magnet."}, "notes": ["Perturbation theory here doesn't take r²SCAN with spin, so the electronic permittivity, on which k² and g rest in part, is HSE06's. In our tests HSE06's electronic permittivity was 5% below the measured one in MnO, and 7 to 25% below PBEsol+U's in four oxides.", "The coefficients are the independent ones of one structural domain, in Voigt's notation, with x along a and y in the plane of a and b. e is for a held strain, and d for a free crystal. Both change sign in the inverted crystal.", "The values leave out spin–orbit coupling.", "The remaining notes are on the crystal's structure and ground state.", "r²SCAN can choose the wrong magnetic order, or give one to a crystal that really has none."], "caution": "The crystal's structure or ground state is in some doubt; see the notes after the results.", "structure": {"cell": {"a": 10.063}, "sites": [["Au", "4a", 0, 0, 0], ["Al", "4c", 0.25, 0.25, 0.25], ["Cr", "16e", 0.6276, 0.6276, 0.6276], ["S", "16e", 0.3817, 0.3817, 0.3817], ["S", "16e", 0.8614, 0.8614, 0.8614]], "relaxed_in": "r²SCAN", "starting_structure": "a guess, made by putting other elements into another crystal's structure, and relaxing or resizing it with learned potentials"}, "values": {"largest_longitudinal_e_C_per_m2": 0.1, "largest_longitudinal_d_pC_per_N": 1.1, "largest_shear_d_pC_per_N": 2.0, "size_of_hydrostatic_d_pC_per_N": 0.0, "largest_longitudinal_g_mV_m_per_N": 12.0, "largest_thickness_coupling_k2_percent": 0.1, "largest_shear_thickness_coupling_k2_percent": 0.2, "largest_clamped_film_e31f_C_per_m2": 0.1, "largest_harvesting_figure_GPa": 0.1, "e_C_per_m2": {"e14": -0.09}, "d_pC_per_N": {"d14": -2.0}, "elastic_constants_GPa": {"C11": 143, "C12": 74.8, "C44": 44.6}}, "ground_state": {"method": "r²SCAN", "program": "dft", "energy_above_hull_meV_per_atom": 12, "magnetic_order": "antiferromagnetic"}, "notes_on_the_results": {"notes": ["The longitudinal e is largest in size along [111], at −0.10 C/m². Of that, −0.08 comes from the electrons with the atoms held, and −0.02 from the atoms' shifts.", "A plate's most nearly longitudinal thickness vibration has a coupling k² of up to 0.1%, with the plate's normal along [111]. Along it, the static permittivity with the cell held is 10.8, and the stiffness against stretching is 157 GPa. A shear thickness vibration's k² is up to 0.2%, with the normal along [110]. Its motion is along (x, y, z) = (0.00, 0.00, 1.00), with an e of 0.09 C/m² in size and a stiffness at zero field of 44.6 GPa. The static permittivity along that normal is 10.8.", "In a film that its substrate holds in the plane, the transverse coefficient e₃₁,f, which is the charge on its faces for a stretch in the plane, is up to 0.10 C/m² in size, with the film's normal along (x, y, z) = (0.50, 0.50, 0.70). With that normal, e₃₁,f is +0.10 C/m² for a stretch along (x, y, z) = (0.71, −0.71, 0.00), against +0.07 for one across that. Of the +0.10, +0.08 comes from the electrons with the atoms held, and +0.02 from the atoms' shifts. The harvesting figure e₃₁,f²/ε is up to 0.10 GPa, with the normal along (x, y, z) = (0.50, 0.50, 0.70), where the film's relative permittivity is 10.8.", "In size, the largest longitudinal d is 1.1 pC/N, along [111]. The largest voltage coefficient g of a plate with electrodes on its faces, which is d over the free crystal's permittivity, both along its normal, is 12.0 mV m/N, along [111]. The largest shear coefficient of any cut is 2.0 pC/N in size, with the field along [001], and the shear in the plane normal to the field. The crystal isn't polar, so an equal pressure on all sides gives no polarisation.", "For comparison, the crystal was relaxed again and calculated wholly in PBEsol, with a U of 2.8 eV on Cr. Its volume there is 1.3% smaller. Its gap on the k-mesh is then 1.08 eV. That gives a largest longitudinal e of 0.03 C/m² and d of 0.3 pC/N. That relaxation, and any run in PBEsol with phonons or Berry phases, count in this record's times, but not in its values.", "The remaining notes are on the crystal's structure and ground state.", "In its magnetic order, a distortion strains the crystal by up to 0.3%, which is averaged out in the structure that is given.", "Without a U, the gap in r²SCAN of a compound with moments on an open d shell can be several times too narrow."]}, "run_times": {"this_property": ["r²SCAN finite-difference Γ-point phonons with their ground state (28 atoms, 75 k-points, spin-polarised): 23 min on 16 vCPUs (Intel Xeon).", "r²SCAN single point with Berry-phase polarisation, 22 runs (28 atoms, spin-polarised): from 29 s (100 k-points) to 2.9 min (144 k-points) on 16 vCPUs, summing to 36 min.", "HSE06 single point (28 atoms, 3×3×3 k-mesh, spin-polarised): 2.9 min on 16 vCPUs (Intel Xeon).", "HSE06 DFPT permittivity and Born charges with their ground state (28 atoms, 3×3×3 k-mesh, further k-points of its own for the field's response, spin-polarised): 49 min on 32 vCPUs (Intel Xeon).", "PBEsol+U single point, 2 runs (28 atoms, spin-polarised): 39 s (36 k-points) and 52 s (72 k-points) on 4 vCPUs (AMD EPYC).", "PBEsol+U relaxation (28 atoms, 36 k-points, spin-polarised, 5 steps): 22 s on 16 vCPUs (AMD EPYC).", "PBEsol+U single point with band energies, 2 runs (28 atoms, 72 k-points, spin-polarised): 16 s (bands at 15 k-points) and 37 s (bands at 29 k-points) on 16 vCPUs (AMD EPYC).", "PBEsol+U DFPT Γ-point phonons, permittivity and Born charges with their ground state (28 atoms, 54 k-points, further k-points of its own for the field's response, spin-polarised): 9.2 min on 16 vCPUs (Intel Xeon).", "PBEsol+U single point with Berry-phase polarisation, 5 runs (28 atoms, 100 k-points, spin-polarised): 18 to 74 s each on 16 vCPUs, summing to 3.4 min.", "Together these used 46 vCPU-hours."]}}